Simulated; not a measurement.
{"formula": "PtSnTe", "space_group": "Pca2_1", "property": "point defect", "of": {"defect": "Se on Te's site"}, "method": {"name": "r²SCAN supercell at one k-point, searched from several starting structures in PBEsol, corrected for its size, and set against HSE06's band edges", "program": "VASP 6.6.1, with our DFT code for the band edges and the permittivity, and pydefect 0.10.1 for the correction", "known_error": "This sort of defect wasn't checked systematically, but donors' levels deeper than 0.1 eV were 0.4 eV from measured ones on average, and anion vacancies' 0.6 eV; formation energies were 0.5 eV off for Schottky and Frenkel pairs, nearly all in halides, and a like calculation of neutral oxygen vacancies was 0.8 eV off; those tests had no host whose gap r²SCAN closes."}, "notes": ["Charges from +2 to −2 were calculated, in a supercell of 48 atoms whose images lie 11.3 Å apart. There, at one mean-value k-point, away from Γ, VASP relaxed 15 defect structures with PBEsol, and then, with r²SCAN, the best at each charge that the defect held. A relaxation stops, often at its first step in the second functional, once it is predicted to gain under 4 meV more in the first or 8 meV in the second, and that gain is counted. One that runs out of steps may have up to 50 meV left. The size correction (after Kumagai and Oba) uses a static permittivity of 29 to 30 by axis, from our DFT code's perturbation theory with r²SCAN. That functional gives this crystal a direct gap of only 0.25 eV, so the permittivity is a rough one, from a coarse k-mesh that avoids the points of high symmetry.", "An electron that might trap itself beside it wasn't sought. Only the nearest neighbours are listed, so longer bonds may be left out."], "caution": "Some of these results are doubtful; see the notes after them.", "values": {"host_band_gap_eV": 0.17, "stable_charges": [0], "transition_levels": [], "formation_energy_with_fermi_level_at_valence_band_top_eV": {"0": 0.17}, "formation_energy_with_fermi_level_in_mid_gap_eV": 0.17, "growth_for_these_energies": {"favours_the_defect": "most", "chemical_potentials_from_elements_at_0_K_eV": {"Se": -0.37, "Te": -0.14}, "in_equilibrium_with": ["solid PtSnSe (structure by analogy)"]}}, "structure": {"cell": {"a": 6.542, "b": 6.567, "c": 6.528}, "sites": [["Pt", "4a", 0.0043, 0.2452, 0], ["Sn", "4a", 0.1286, 0.1189, 0.37], ["Te", "4a", 0.1247, 0.6287, 0.1229]], "relaxed_in": "r²SCAN", "starting_structure": "a calculated one from the Materials Cloud three-dimensional crystals database, as copied in the data set Massive Atomic Diversity"}, "ground_state": {"method": "r²SCAN", "program": "our DFT code", "energy_above_hull_meV_per_atom": 0, "magnetic_order": "none"}, "notes_on_the_results": {"notes": ["Aligned by the mean electrostatic potential, HSE06's valence-band top lies 0.15 eV below r²SCAN's, and its conduction-band bottom 0.05 eV below r²SCAN's, whose gap is 0.06 eV with the supercell's settings. Spin–orbit coupling is left out, and may narrow that gap by up to a few tenths of an eV. Unless it is said below, a deep level stays put while those edges move, so its depth changes by that edge's shift.", "The defect is neutral at every Fermi level, with no level in the gap.", "At a charge of 0, it has 3 Pt at 2.67 to 2.72 Å and 1 Sn at 2.73 Å, where Te had 3 Pt at 2.73 to 2.76 Å and 1 Sn at 2.87 Å.", "Another form of this crystal is 4 meV per atom lower, so this one may be unstable to a distortion that this supercell can't hold.", "The remaining notes are on the crystal's structure and ground state.", "Without spin–orbit coupling, a narrow gap in r²SCAN of a compound of Sb, Te, Hg or Tl can be too wide as well as too narrow."]}, "run_times": {"this_property": ["Our DFT code, r²SCAN single point (12 atoms, 36 k-points): 12 s on 4 vCPUs (AMD EPYC).", "Our DFT code, HSE06 single point with band energies, 3 runs (12 atoms, 54 k-points): from 5.0 min (bands at 6 k-points) to 7.9 min (bands at 9 k-points) on 16 vCPUs (Intel Xeon), summing to 20 min.", "Our DFT code, HSE06 single point (12 atoms, 54 k-points): 2.0 min on 16 vCPUs (Intel Xeon).", "Our DFT code, r²SCAN single point with band energies (12 atoms, 5×5×5 k-mesh, bands at 4 k-points): 37 s on 4 vCPUs (Intel Xeon).", "Our DFT code, r²SCAN DFPT permittivity and Born charges with their ground state (12 atoms, 36 k-points): 6.2 min on 16 vCPUs (Intel Xeon).", "Our DFT code, r²SCAN DFPT Γ-point phonons with their ground state (12 atoms, 36 k-points): 28 min on 16 vCPUs (Intel Xeon).", "pydefect, finite-size charge corrections, 12 runs: 2 to 3 s each on 4 vCPUs (Intel Xeon), summing to 25 s.", "Its runs, timed or not, include those on the perfect crystal, and any on an element, but not those behind its hull of competing phases."]}}